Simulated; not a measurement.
{"formula": "Y8CN3", "space_group": "R-3m", "property": "electron–phonon coupling and superconductivity", "method": {"name": "An attempt at harmonic phonons and their coupling to the electrons by linear response in r²SCAN, without spin–orbit coupling, and then at the isotropic Eliashberg equations, with an assumed μ* of 0.13, the conventional value (arXiv:cond-mat/9604124), which we take at the phonons' root mean square energy", "program": "dft", "known_error": "In our tests on 39 superconductors it gave 0.3 to 5.5 times the measured transition temperature, and typically 1.3 times, on 20 its λ was typically 1.5 times the value inferred from experiment, and a few metals that hardly superconduct, or don't, got transitions of up to 12 K."}, "notes": ["The second relaxation and the linear response have no dispersion forces."], "caution": "Some of these results are doubtful; see the notes after them.", "structure": {"cell": {"a": 7.069, "c": 17.793}, "sites": [["Y", "6c", 0, 0, 0.2592], ["Y", "18h", 0.1652, 0.8348, 0.5914], ["C", "3a", 0, 0, 0], ["N", "9e", 0.5, 0, 0]], "relaxed_in": "r²SCAN+rVV10", "starting_structure": "a calculated one from the Alexandria database"}, "values": {"electron_phonon_coupling_lambda": null, "superconducting_temperature_K": null}, "ground_state": {"method": "r²SCAN+rVV10", "program": "dft", "energy_above_hull_meV_per_atom": 52, "magnetic_order": "antiferromagnetic"}, "notes_on_the_results": {"notes": ["No value is given. The ground state has moments, which a run in PBEsol didn't keep, and this calculation is of the crystal without them.", "The run's numbers follow all the same. They may be far off.", "The DFT code relaxed the crystal again in r²SCAN, where its volume is 0.2% larger. Linear response gave its harmonic phonons and their coupling to the electrons, on a mesh that stands for a supercell 12 Å wide. The electrons' smearing of 0.4 eV, with which the phonons were calculated, can hide a weak charge-density wave. For the sums over the Fermi surface, the phonons and their coupling were interpolated onto a much denser mesh.", "Coupling: λ = 0.36, with 0.56 states per eV per atom at r²SCAN's Fermi level. The phonons that couple have a logarithmic mean of 22.7 meV and a root mean square of 29.1 meV, so λ⟨ω²⟩ = 303 meV². That product goes inversely as the mass of the atoms that move, so it weighs light atoms most, and compares the strength of scattering only between crystals of like masses. The highest phonon is 57.6 meV.", "Phonons under 21.2 meV give half of λ. By wavevector, the 43% of the zone that couples most strongly gives half. The three lowest of the 36 branches give 8%. By the atoms that move, Y gives 0.26, C gives 0.02 and N gives 0.07.", "Transition: the isotropic Eliashberg equations give 0.15 K with an assumed repulsion of μ* = 0.13 at the phonons' root mean square energy, 0.47 K with 0.10 and none down to 0.1 K with 0.16. McMillan's formula gives 0.18 K, and Allen and Dynes's 0.18 K.", "The anisotropic equations, which let the gap vary over the Fermi surface as it can in a clean crystal, and follow the density of states away from the Fermi level, give 0.18 K. At a quarter of that temperature, the middle 90% of the states at the Fermi level have gaps of 0.019 to 0.032 meV, a spread of 50% of their mean. With a transition under 1 K, that spread is unsure, and isn't among the values.", "The coupling makes the electrons 1 + λ = 1.36 times as heavy, and with that their heat capacity over the temperature is γ = 21.51 mJ/(mol K²) per formula unit. The bands alone give a plasma energy of E = 3.2 eV and a Fermi speed of v = 0.38 × 10⁶ m/s, in the mean over directions. Without defects, the London penetration depth is then ħc√(1 + λ)/E = 72 nm. Mitrović's fit gives a superconducting gap of Δ = 0.0232 meV for the isotropic transition, and so a coherence length of ħv/(πΔ(1 + λ)) = 2550 nm.", "With an eighth of the points on the mesh for the Fermi surface, λ comes out within 1%, and the transition within 0.1 K. The full mesh's density of states is within 3% of the converged one. The phonons' own mesh wasn't refined. The phonons were calculated directly at none of the wavevectors that would double the primitive cell, so an instability there could be missed.", "The remaining notes are on the crystal's structure and ground state.", "Only some starts reach its moments, and DFT often gives such a metal moments that the real one lacks, so this one's may not be real."]}, "run_times": {"this_property": ["r²SCAN single point, 2 runs (12 atoms): 7 s (50 k-points) and 19 s (7×7×7 k-mesh) on 4 vCPUs (Intel Xeon).", "r²SCAN relaxation (12 atoms, 196 k-points, 4 steps): 8 s on 16 vCPUs (Intel Xeon).", "r²SCAN DFPT electron–phonon coupling with its ground state, Boltzmann resistivity and Eliashberg equations (12 atoms, 243 k-points, 9-point q-mesh, 4,608-point fine k- and q-mesh): 3.8 h on 60 vCPUs (Intel Xeon).", "Together these used 230 vCPU-hours."]}}